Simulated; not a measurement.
{"formula": "CeThS4", "space_group": "P4/mmm", "property": "electric field gradients and quadrupole couplings", "method": {"name": "r²SCAN", "program": "dft", "known_error": "In our tests on 74 crystals, 83 quadrupole couplings of various elements lay typically 10% from the measured ones, and within 25% four times in five, though small ones can be far off."}, "notes": ["The gradients are for atoms at rest. Vzz is the tensor's principal value of largest size. A coupling is the size of eQVzz/h, for the isotope's tabulated quadrupole moment Q (Stone, IAEA, INDC(NDS)-0833, 2021).", "Spin–orbit coupling is left out, which can move the gradients at and beside Ce and Th. In our tests it moved some heavy elements' by next to nothing, and Bi's in Bi₂Se₃ by over half.", "We haven't compared a gradient at Th with measurement, so the known error doesn't cover it.", "The remaining notes are on the crystal's structure and ground state.", "r²SCAN leaves the 4f electron of trivalent Ce at the Fermi level, which can make an insulator a metal. A partly filled 4f shell has several states in r²SCAN, and a calculation can end in one that is up to 0.1 eV per atom above the lowest."], "caution": "Some of these results are doubtful; see the notes after them.", "structure": {"cell": {"a": 4.685, "c": 6.619}, "sites": [["Ce", "1a", 0, 0, 0], ["Th", "1d", 0.5, 0.5, 0.5], ["S", "4i", 0, 0.5, 0.247]], "relaxed_in": "r²SCAN", "starting_structure": "a calculated one from the Alexandria database"}, "values": {"sites": {"Ce": {"Vzz_1e21_V_per_m2": 0.72, "asymmetry": 0.0}, "Th": {"Vzz_1e21_V_per_m2": -1.42, "asymmetry": 0.0, "isotope": "229Th", "quadrupole_coupling_size_MHz": 107, "highest_NQR_line_MHz": 32.0}, "S": {"Vzz_1e21_V_per_m2": -1.44, "asymmetry": 0.88, "Vzz_axis": "at right angles to c", "isotope": "33S", "quadrupole_coupling_size_MHz": 2.41, "highest_NQR_line_MHz": 1.35}}}, "ground_state": {"method": "r²SCAN", "program": "dft", "energy_above_hull_meV_per_atom": 28, "magnetic_order": "none"}, "notes_on_the_results": {"notes": ["By Löwdin's projections, S's p orbital along the axis of Vzz holds 1.55 electrons, and the two across it 1.53 each on average. These counts move charge from anions to cations, so they compare only between sites with like neighbours, and to about 0.03 electron. In our tests an imbalance of under 0.2 electron followed the gradient poorly.", "Where the asymmetry is near 1, Vzz's sign and axis say little.", "The remaining notes are on the crystal's structure and ground state.", "At its size, the gap in r²SCAN is typically 20 to 40% too narrow, by our tests, and can be under half the real one.", "Its Ce comes out tetravalent, with no moment, which is doubtful in a compound without N, O, F or Cl: in our tests Ce was trivalent in all 30 such compounds that had a gap and a measured structure, though most of their formulas ask for that. So the real crystal, if it exists, may have moments on Ce, and then a narrower gap or none, whatever the method's usual error."]}, "run_times": {"this_property": ["r²SCAN single point with electric field gradients (6 atoms, 256 k-points): 24 s on 4 vCPUs (Intel Xeon).", "r²SCAN single point (6 atoms, 256 k-points): 7 s on 4 vCPUs (AMD EPYC).", "Together these used 2.1 vCPU-minutes."]}}